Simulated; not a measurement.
{"formula": "CsCeIn2Cl6", "space_group": "R3", "property": "band gap", "method": {"name": "HSE06, without phonons or spin–orbit coupling", "program": "dft", "known_error": "We have no test on such magnets, and in our tests on 44 magnetic insulators of 3d metals HSE06 missed the measured gap by 0.7 eV on average."}, "notes": ["The least direct gap is taken within one spin.", "HSE06 with spin–orbit coupling isn't set up here for magnets.", "Spin–orbit coupling, which is left out, splits a partly filled f shell, and may change this gap markedly.", "Coordinates of k are in the reciprocal axes of the conventional cell.", "The remaining notes are on the crystal's structure and ground state.", "r²SCAN+U can choose the wrong magnetic order, or give one to a crystal that really has none."], "caution": "The crystal's structure or ground state is in some doubt; see the notes after the results.", "structure": {"cell": {"a": 8.114, "c": 19.482}, "sites": [["Cs", "3a", 0, 0, 0], ["Ce", "3a", 0, 0, 0.4753], ["In", "3a", 0, 0, 0.2652], ["In", "3a", 0, 0, 0.7783], ["Cl", "9b", 0.0146, 0.6152, 0.2107], ["Cl", "9b", 0.0369, 0.2728, 0.3783]], "relaxed_in": "r²SCAN+U (U = 1 eV on Ce)", "starting_structure": "a calculated one from the Alexandria database"}, "values": {"band_gap_eV": 4.25, "gap_type": "between opposite spins", "valence_top_at": "Γ", "conduction_bottom_at": "zone-boundary point k = (0, 0.5, 1)", "least_direct_gap_eV": 4.34, "least_direct_gap_at": "Γ", "band_gap_with_spin_orbit_eV": null, "sizes_of_the_largest_moments_within_atomic_spheres_μB": {"Ce": 0.98}}, "ground_state": {"method": "r²SCAN+U", "program": "dft", "energy_above_hull_meV_per_atom": 59, "band_gap_eV": 2.15, "magnetic_order": "ferromagnetic", "kind_of_order_is_decided_in_this_method": false}, "notes_on_the_results": {"notes": ["The valence top is in the minority spin, and the conduction bottom in the other.", "The remaining notes are on the crystal's structure and ground state.", "The magnetic order is undecided, since the lowest states are too close to rank with confidence. The spins lie 8.0 Å or more apart and hardly couple, so they would be paramagnetic at all but the lowest temperatures."]}, "run_times": {"this_property": ["HSE06 single point with band energies (10 atoms, 3×3×3 k-mesh, bands at 3 k-points, spin-polarised): 87 s on 16 vCPUs (AMD EPYC)."]}}